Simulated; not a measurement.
{"formula": "Cs2ZnPo2", "space_group": "Ibam", "property": "refractive index and optical absorption", "method": {"name": "r²SCAN with spin–orbit coupling, by independent particles, with the shift that would give HSE06's gap without the coupling, and without excitons, local fields or phonons", "program": "dft", "known_error": "In our tests it missed 15 measured gaps of compounds of Tl, Pb or Bi by 0.4 eV on average, mostly too low, and eight refractive indices were 4% too high."}, "notes": ["Each transition is smeared by 0.1 eV, which limits how well an onset is placed.", "The remaining notes are on the crystal's structure and ground state.", "Nearly all the compounds of Po from which the hull is built are copies of like elements' compounds, so a missing competing phase is likelier than usual.", "Without spin–orbit coupling, the gap in r²SCAN+rVV10 of a compound of Pb, Bi or Po can be far wider than the real one, as it is in PbTe and Bi₂Te₃.", "With spin–orbit coupling a gap in r²SCAN+rVV10 is usually too narrow, so it needn't be nearer the real one than the gap without."], "caution": "Some of these results are doubtful; see the notes after them.", "structure": {"cell": {"a": 7.927, "b": 15.435, "c": 7.307}, "sites": [["Cs", "8j", 0.1786, 0.3576, 0], ["Zn", "4a", 0, 0, 0.25], ["Po", "8j", 0.1798, 0.1005, 0]], "relaxed_in": "r²SCAN+rVV10", "starting_structure": "a guess, made by putting other elements into another crystal's structure, with its cell estimated from like compounds, by learned potentials and a fit to DFT's volumes"}, "values": {"refractive_index_at_long_wavelengths": 2.43, "electronic_permittivity": 5.89, "refractive_index_at_589_nm": 2.87, "refractive_index_at_589_nm_by_polarisation": {"along a": 2.73, "along b": 2.78, "along c": 3.08}, "birefringence_at_long_wavelengths": 0.195, "birefringence_at_589_nm": 0.353, "abbe_number": null, "onset_of_direct_absorption_at_1_per_μm_eV": 1.68, "onset_above_band_gap_eV": 0.11, "onset_of_direct_absorption_at_10_per_μm_eV": 2.41, "direct_absorption_at_589_nm_per_μm": 5.6, "efficiency_of_an_ideal_solar_cell_0.5_μm_thick_by_direct_absorption_percent": 27.7}, "ground_state": {"method": "r²SCAN+rVV10", "program": "dft", "energy_above_hull_meV_per_atom": 0, "magnetic_order": "none"}, "notes_on_the_results": {"notes": ["Every transition is moved up by 0.25 eV, which without the coupling would make the least direct gap 2.22 eV, as in HSE06. The coupling narrows r²SCAN's least direct gap by 0.62 eV, to 1.35 eV, which the shift makes 1.60 eV. It narrows r²SCAN's band gap by 0.58 eV, and the same change turns the 2.15 eV in HSE06 into 1.57 eV.", "The absorption at 589 nm is rough: near that height above the edge, a sum on this k-mesh without the coupling is up to 20% off the converged absorption. The absorption that is given below without the coupling is the converged one.", "The polarisations' onsets lie close together: their spread, from where one reaches 1 per μm to where all do, is 0.05 eV.", "Up to 9 eV, the mean ε₂, smoothed by 0.1 eV, has peaks of 8.9 at 4.0 eV and 5.8 at 5.4 eV.", "Light of 589 nm lies above the direct gap, so the index there is the real part of a complex one, which we haven't tested and which can change fast with the wavelength. The mean index rises by 0.2102 from 656 to 486 nm, for an Abbe number of 8.9, which doesn't count, since the crystal absorbs at or near those wavelengths.", "Sunlight (AM1.5G) offers 26.6 mA/cm² above the band gap of 1.57 eV, of which a film 500 nm thick on a mirror, with no reflection at its front, absorbs 23.7. With only the radiative loss of a perfect absorber with that gap, a film's efficiency would be 27.7%.", "Without the coupling, by the same functional and shift, absorption would reach 1 per μm at 2.28 eV, which is 0.13 eV above its band gap of 2.15 eV; the index at 589 nm would be 2.66; a film's efficiency would be 16.1%."]}, "run_times": {"this_property": ["r²SCAN single point, 2 runs (10 atoms): 20 s (24 k-points) and 37 s (96 k-points) on 4 vCPUs (Intel Xeon).", "r²SCAN single point with band energies, 2 runs (10 atoms, 24 k-points): 32 s (bands at 11 k-points) and 38 s (bands at 31 k-points) on 4 vCPUs (Intel Xeon).", "HSE06 single point with band energies (10 atoms, 32 k-points, bands at 4 k-points): 63 s on 16 vCPUs (Intel Xeon).", "r²SCAN+SOC single point with band energies (10 atoms, 24 k-points, with a search for the band edges over many further k-points): 9.3 min on 16 vCPUs (Intel Xeon).", "r²SCAN+SOC single point with independent-particle optics (10 atoms, 32 k-points, 864-point k-mesh for the optics, 148 empty bands): 71 min on 16 vCPUs (Intel Xeon).", "r²SCAN single point with independent-particle optics (10 atoms, 32 k-points, 864-point k-mesh for the optics, 74 empty bands): 3.8 min on 16 vCPUs (Intel Xeon).", "r²SCAN single point with independent-particle optics (10 atoms, 48 k-points, 74 empty bands, k·p interpolation between the k-points): 12 min on 4 vCPUs (Intel Xeon).", "Together these used 24 vCPU-hours."]}}